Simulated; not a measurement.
{"formula": "NbNiSi2", "space_group": "P4/nmm", "property": "orbital make-up of the electronic states", "method": {"name": "r²SCAN, with Löwdin's projections of the states", "program": "our DFT code", "known_error": "In our tests on 61 crystals, our DFT code and VASP agreed within 0.05 eV on a centre and 1 point on a share nine times in ten, but another choice of orbitals often changes a share by 10 to 60% of itself, and typically moves a centre by 0.1 eV, or by 0.3 for an early metal's d and 0.7 for a metal's p."}, "notes": ["Our DFT code projects the states on free atoms' orbitals, made orthogonal by Löwdin's method, and our own script averages over energy, so counts and shares are approximate.", "A shell's centre is the mean energy of the middle 80% of its filled states, over all its element's atoms, and its marks are the means around their 10% and 90% points. Its count includes its share of the bonds, so a formally empty shell has one too.", "Energies are from the Fermi level, and states are counted down to −12 eV, or −17 for Nb 4d and Si 3p. A shell may have gaps between its marks, so its centre is a mean and needn't be a level. Weight in a distant band can pull a mark far out, and the centre too.", "Densities of states are of both spins, and are converged to about 5%, except beside narrow peaks and in dips. Those at the Fermi level are averaged over about 0.1 eV, so beside a steep edge they take in its tail.", "The rest of the states lies in shells that aren't named, such as most elements' outer s, or in no orbital, as between the atoms. Most metals' empty p shells aren't projected on, so their neighbours' counts and shares take in part of that weight.", "The remaining notes are on the crystal's structure and ground state.", "r²SCAN can give a metal moments that are too large, or that the real one lacks, and can choose the wrong order."], "caution": "The crystal's structure or ground state is in some doubt; see the notes after the results.", "values": {"filled_shells": {"Nb 4d": {"electrons_per_atom": 4.6, "centre_eV": -2.79, "lower_mark_eV": -7.0, "upper_mark_eV": -0.6}, "Ni 3d": {"electrons_per_atom": 8.8, "centre_eV": -2.57, "lower_mark_eV": -4.5, "upper_mark_eV": -1.0}, "Si 3p": {"electrons_per_atom": 2.8, "centre_eV": -4.01, "lower_mark_eV": -8.0, "upper_mark_eV": -1.5}}, "states_at_the_fermi_level_per_eV_per_atom": 0.34, "mean_states_per_eV_per_atom_in_ranges_from_the_fermi_level": {"−1.5 to 0 eV": 0.6, "−0.3 to 0 eV": 0.31, "0 to 0.3 eV": 0.53, "0 to 1.5 eV": 0.28}, "shares_at_the_fermi_level_percent": {"Nb 4d": 49, "Ni 3d": 31, "Si 3p": 14, "the rest": 5}, "states_at_the_fermi_level_per_eV_per_atom_of_its_element": {"Nb 4d": 0.67, "Ni 3d": 0.42, "Si 3p": 0.097}}, "structure": {"origin_choice": 2, "cell": {"a": 3.559, "c": 8.672}, "sites": [["Nb", "2c", 0.25, 0.25, 0.2706], ["Ni", "2a", 0.75, 0.25, 0], ["Si", "2b", 0.75, 0.25, 0.5], ["Si", "2c", 0.25, 0.25, 0.8326]], "relaxed_in": "r²SCAN", "starting_structure": "a calculated one from the Alexandria database"}, "ground_state": {"method": "r²SCAN", "program": "our DFT code", "energy_above_hull_meV_per_atom": 29, "magnetic_order": "antiferromagnetic", "kind_of_order_is_decided_in_this_method": false}, "notes_on_the_results": {"notes": ["Within 1.5 eV of the Fermi level the density of states, per eV and atom and averaged over about 0.1 eV, is highest (1.03) at the lower end of that range. Within 1.5 eV of the Fermi level it is lowest (0.083) at +0.80 eV.", "The remaining notes are on the crystal's structure and ground state.", "The magnetic order is undecided, since the lowest states are too close to rank with confidence."]}, "run_times": {"this_property": ["Our DFT code, r²SCAN single point with density of states (16 atoms, 300 k-points, 1,296-point k-mesh for the density of states, spin-polarised): 32 s on 16 vCPUs (AMD EPYC)."]}}